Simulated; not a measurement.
{"formula": "Bi2NiScO6", "space_group": "Pc", "property": "orbital make-up of the electronic states", "method": {"name": "r²SCAN+U (U = 2.4 eV on Ni), with Löwdin's projections of the states", "program": "our DFT code", "known_error": "In our tests on eleven compounds of Cr to Ni, VASP's U, which acts on other orbitals than our DFT code's, gave the d states 1 to 9 points more of the valence edge, in one made the lowest empty state another band's, and moved the d states' centre up by up to 0.4 eV and the anion's p down by up to 0.6 in the five where those were compared, while another choice of orbitals often changes a share by 10 to 60% of itself."}, "notes": ["Our DFT code projects the states on free atoms' orbitals, made orthogonal by Löwdin's method, and our own script averages over energy, so counts and shares are approximate.", "A shell's centre is the mean energy of the middle 80% of its filled states, over all its element's atoms, and its marks are the means around their 10% and 90% points. Its count includes its share of the bonds, so a formally empty shell has one too.", "What a shell has below the lowest energy that is counted, as in the 2s bands of N, O and F, is left out, so its count can be short.", "Energies are from the valence-band top, and states are counted down to −12 eV, or −17 for Bi 6s. A shell may have gaps between its marks, so its centre is a mean and needn't be a level. Weight in a distant band can pull a mark far out, and the centre too.", "The U lowers the filled states of the shell that it acts on and raises the empty ones, so these figures depend on its size.", "The shares of the highest filled and the lowest empty state are means over any states that are degenerate with them. Those within 0.3 eV can differ, since a flatter band nearby can outweigh that state.", "The rest of the states lies in shells that aren't named, such as most elements' outer s, or in no orbital, as between the atoms. Most metals' empty p shells aren't projected on, so their neighbours' counts and shares take in part of that weight.", "The d shell of Sc is wide enough to take in part of the neighbours' states, so its weight in the filled states can be too high.", "These states are calculated without spin–orbit coupling, which would split Bi 6p.", "The remaining notes are on the crystal's structure and ground state.", "In our tests on oxides of divalent Mn or Ni, the gap in r²SCAN with a U was mostly too narrow, by up to 1.8 eV.", "r²SCAN+U can choose the wrong magnetic order, or give one to a crystal that really has none."], "caution": "The crystal's structure or ground state is in some doubt; see the notes after the results.", "values": {"filled_shells": {"Bi 6s": {"electrons_per_atom": 1.7, "centre_eV": -8.45, "lower_mark_eV": -10.2, "upper_mark_eV": -0.6}, "Bi 6p": {"electrons_per_atom": 1.3, "centre_eV": -4.13, "lower_mark_eV": -5.5, "upper_mark_eV": -1.9}, "Ni 3d": {"electrons_per_atom": 8.2, "centre_eV": -2.99, "lower_mark_eV": -5.4, "upper_mark_eV": -1.2}, "Sc 3d": {"electrons_per_atom": 1.2, "centre_eV": -3.35, "lower_mark_eV": -6.2, "upper_mark_eV": -1.2}, "O 2p": {"electrons_per_atom": 5.0, "centre_eV": -2.87, "lower_mark_eV": -5.3, "upper_mark_eV": -0.9}}, "shares_within_0.3_eV_of_the_valence_band_top_percent": {"O 2p": 70, "Bi 6s": 18, "Ni 3d": 5, "Bi 6p": 2, "Sc 3d": 2, "the rest": 2}, "shares_within_0.3_eV_of_the_conduction_band_bottom_percent": {"O 2p": 67, "Bi 6s": 21, "Ni 3d": 4, "Sc 3d": 3, "Bi 6p": 2, "the rest": 3}, "shares_of_the_highest_filled_state_percent": {"O 2p": 69, "Bi 6s": 19, "Ni 3d": 6, "Sc 3d": 2, "Bi 6p": 2, "the rest": 2}, "shares_of_the_lowest_empty_state_percent": {"O 2p": 67, "Bi 6s": 20, "Ni 3d": 4, "Sc 3d": 3, "Bi 6p": 3, "the rest": 3}}, "structure": {"cell": {"a": 5.439, "b": 5.808, "c": 9.57, "beta": 124.55}, "sites": [["Bi", "2a", 0, 0.1926, 0], ["Bi", "2a", 0.4558, 0.2934, 0.4772], ["Ni", "2a", 0.7171, 0.255, 0.2279], ["Sc", "2a", 0.2192, 0.2488, 0.7326], ["O", "2a", 0.0838, 0.0745, 0.269], ["O", "2a", 0.3388, 0.4399, 0.1768], ["O", "2a", 0.4477, 0.0374, 0.6558], ["O", "2a", 0.5966, 0.2895, 0.9811], ["O", "2a", 0.8481, 0.1955, 0.4745], ["O", "2a", 0.9465, 0.4209, 0.7888]], "relaxed_in": "r²SCAN+U (U = 2.4 eV on Ni)", "starting_structure": "a calculated one from the Alexandria database"}, "ground_state": {"method": "r²SCAN+U", "program": "our DFT code", "energy_above_hull_meV_per_atom": 85, "magnetic_order": "antiferromagnetic"}, "notes_on_the_results": {"notes": ["The remaining notes are on the crystal's structure and ground state.", "The crystal's relaxation began in space group P2_1/c with 20 atoms in the primitive cell, and didn't keep that symmetry.", "Against the structure on which the magnetic orders were first compared, the lowest one's relaxation shifts atoms by up to 0.21 Å.", "The electrons with a U may settle in several states, and this is the lowest that a search found in this cell."]}, "run_times": {"this_property": ["Our DFT code, r²SCAN+U single point with density of states (40 atoms, 72 k-points, 350-point k-mesh for the density of states, spin-polarised): 15 min on 16 vCPUs (AMD EPYC)."]}}